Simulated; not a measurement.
{"formula": "AcIF2", "space_group": "P-3m1", "property": "band gap", "method": {"name": "HSE06, without phonons or spin–orbit coupling, but for the values that name the coupling", "program": "dft"}, "notes": ["The change that spin–orbit coupling makes to the gap is from HSE06 made self-consistent with it."], "structure": {"cell": {"a": 4.344, "c": 11.736}, "sites": [["Ac", "2d", "1/3", "2/3", 0.1545], ["I", "2d", "1/3", "2/3", 0.6469], ["F", "2c", 0, 0, 0.1358], ["F", "2d", "1/3", "2/3", 0.941]], "relaxed_in": "r²SCAN+rVV10", "starting_structure": "a guess, made by putting other elements into another crystal's structure, and relaxing or resizing it with learned potentials"}, "values": {"band_gap_eV": 5.4, "gap_type": "direct", "valence_top_at": "Γ", "conduction_bottom_at": "Γ", "least_direct_gap_eV": 5.4, "band_gap_with_spin_orbit_eV": 5.02, "least_direct_gap_with_spin_orbit_eV": 5.02}, "ground_state": {"method": "r²SCAN+rVV10", "program": "dft", "energy_above_hull_meV_per_atom": 0, "band_gap_eV": 4.82, "band_gap_with_spin_orbit_eV": 4.5, "magnetic_order": "none"}, "notes_on_the_results": {"notes": ["The valence bands are as high at A, to within 0.01 eV."], "on_the_method": {"known_error": "In our tests on ten ionic halides to which it gave 4 to 6 eV, HSE06 was 1.1 to 2.6 eV narrower than the measured band gap."}}, "run_times": {"this_property": ["HSE06 single point with band energies, 2 runs (8 atoms, 36 k-points): 17 s (bands at 2 k-points) and 25 s (bands at 1 k-point) on 16 vCPUs.", "HSE06+SOC single point with band energies (8 atoms, 36 k-points, bands at 1 k-point): 4.5 min on 32 vCPUs (Intel Xeon).", "Together these used 2.6 vCPU-hours."]}}